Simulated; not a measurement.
{"formula": "Co3Ga2Ge", "space_group": "Cmmm", "property": "phonon spectrum", "method": {"name": "harmonic phonons by finite displacements in r²SCAN", "program": "The DFT code for the forces and phonopy 4.13 for the interpolation, with our own scripts for the force constants and sums", "known_error": "In our tests on crystals that r²SCAN makes magnetic metals, the highest optical frequency at Γ, without any longitudinal shift, was typically 4% from the measured one and at worst 19% (12 crystals), but it gave a stable ferromagnet (hcp Co) a large imaginary mode in two programs."}, "notes": ["The force constants are from frozen waves at 21 distinct wavevectors, on a superlattice that is at least 11 Å across.", "The electrons are smeared by 0.15 eV, which weakens any anomaly that comes from the Fermi surface.", "The sums over the modes are given whether or not the crystal survives to each temperature, and leave out anharmonicity, thermal expansion, the electrons' part and the spins' part.", "The k-points can move a metal's low modes far: in our tests a denser mesh raised one by half in one metal, and made a large imaginary one real in another.", "The spectrum is that of this magnetic state, and weak moments that the real metal lacks could hide an instability.", "An instability that the Fermi surface causes between the calculated wavevectors could be missed, as could a weak one to a uniform strain.", "The Debye temperature is that of a Debye spectrum with the same mean frequency, and can lie far from the usual one, which rests on the sound waves.", "The dispersion's lines are in the reciprocal axes of the conventional cell, and run from Γ up to the wave that doubles the primitive cell. A point with * is interpolated, which is least sure for the lowest branches, and can make a real mode imaginary.", "Wavevectors q are in the reciprocal axes of the conventional cell. After ≡ comes the shortest equivalent one.", "The remaining notes are on the crystal's structure and ground state.", "r²SCAN puts the magnetic metals Cr, Fe and Co too low in energy beside many of their compounds, so one that has been made can seem unstable, most of all where that element is among its competing phases.", "r²SCAN can give a metal moments that are too large, or that the real one lacks, and can choose the wrong order."], "values": {"has_imaginary_modes": false, "highest_frequency_cm-1": 279, "optical_frequencies_at_gamma_cm-1": [107, 118, 132, 138, 165, 171, 171, 181, 216, 218, 228, 232, 256, 257, 266], "frequencies_at_zone_boundary_cm-1": {"q = (1, 0, 0) ≡ (0, 1, 0)": [63, 70, 75, 78, 125, 132, 141, 142, 153, 163, 208, 210, 217, 223, 225, 247, 274, 278], "q = (1/2, 1/2, 0)": [102, 107, 109, 117, 132, 137, 162, 162, 175, 175, 189, 194, 208, 211, 234, 240, 247, 264], "q = (1, 0, 1/2) ≡ (0, 1, 1/2)": [123, 141, 150, 159, 163, 167, 168, 183, 185, 192, 194, 212, 212, 217, 237, 240, 255, 261], "q = (1/2, 1/2, 1/2)": [124, 127, 133, 134, 145, 151, 153, 160, 170, 173, 175, 185, 240, 256, 259, 261, 276, 279], "q = (0, 0, 1/2)": [128, 137, 150, 151, 151, 159, 164, 168, 173, 185, 197, 212, 225, 234, 237, 240, 257, 264]}, "dispersion_cm-1": {"(ζ, 0, 0)": {"ζ = 0": [0, 0, 0, 107, 118, 132, 138, 165, 171, 171, 181, 216, 218, 228, 232, 256, 257, 266], "ζ = 1/4*": [51, 60, 109, 133, 136, 145, 147, 162, 162, 163, 168, 216, 218, 226, 239, 249, 255, 260], "ζ = 1/2": [91, 106, 120, 121, 130, 133, 164, 168, 170, 173, 188, 195, 211, 218, 221, 244, 247, 264], "ζ = 3/4*": [85, 89, 92, 96, 120, 147, 155, 161, 164, 170, 185, 194, 200, 202, 241, 255, 256, 272], "ζ = 1": [63, 70, 75, 78, 125, 132, 141, 142, 153, 163, 208, 210, 217, 223, 225, 247, 274, 278]}, "(0, ζ, 0)": {"ζ = 0": [0, 0, 0, 107, 118, 132, 138, 165, 171, 171, 181, 216, 218, 228, 232, 256, 257, 266], "ζ = 1/4*": [18, 22, 39, 101, 123, 123, 145, 158, 163, 184, 185, 212, 219, 227, 229, 255, 261, 268], "ζ = 1/2": [35, 42, 75, 92, 109, 128, 146, 151, 161, 184, 193, 209, 220, 223, 227, 251, 270, 271], "ζ = 3/4*": [51, 60, 80, 93, 107, 131, 137, 153, 162, 165, 201, 214, 217, 222, 226, 248, 273, 276], "ζ = 1": [63, 70, 75, 78, 125, 132, 141, 142, 153, 163, 208, 210, 217, 223, 225, 247, 274, 278]}, "(0, 0, ζ)": {"ζ = 0": [0, 0, 0, 107, 118, 132, 138, 165, 171, 171, 181, 216, 218, 228, 232, 256, 257, 266], "ζ = 1/8*": [40, 40, 77, 114, 123, 130, 140, 159, 172, 188, 189, 211, 212, 230, 238, 252, 254, 260], "ζ = 1/4": [77, 79, 132, 132, 138, 145, 146, 156, 166, 194, 199, 209, 209, 236, 237, 245, 253, 254], "ζ = 3/8*": [109, 115, 143, 152, 153, 157, 163, 164, 174, 180, 201, 217, 223, 225, 229, 244, 256, 263], "ζ = 1/2": [128, 137, 150, 151, 151, 159, 164, 168, 173, 185, 197, 212, 225, 234, 237, 240, 257, 264]}}, "density_of_states": {"bin_width_cm-1": 20, "percent_of_modes": [0, 0, 1, 2, 3, 6, 12, 14, 14, 10, 9, 9, 13, 7]}, "mean_frequency_cm-1": 181, "mean_frequency_by_element_cm-1": {"Co": 176, "Ga": 184, "Ge": 189}, "debye_temperature_of_the_mean_frequency_K": 347, "widest_gap_cm-1": 0, "zero_point_energy_meV_per_atom": 33.6, "vibrational_free_energy_meV_per_atom": {"50 K": 33, "100 K": 31, "200 K": 15, "298 K": -12, "600 K": -136, "1000 K": -361}, "vibrational_entropy_J_per_K_mol_atoms": {"50 K": 1.8, "100 K": 8.6, "200 K": 21.5, "298 K": 30.5, "600 K": 47.3, "1000 K": 59.9}, "isochoric_heat_capacity_J_per_K_mol_atoms": {"50 K": 5.1, "100 K": 14.7, "200 K": 21.5, "298 K": 23.3, "600 K": 24.5, "1000 K": 24.8}, "isochoric_specific_heat_at_298_K_J_per_g_K": 0.36, "mean_on_site_force_constant_N_per_m": {"Co": 118, "Ga": 150, "Ge": 166}, "rms_displacement_along_one_axis_at_298_K_Å": {"Co": 0.078, "Ga": 0.069, "Ge": 0.068}, "rms_displacement_along_one_axis_at_0_K_Å": {"Co": 0.043, "Ga": 0.038, "Ge": 0.037}, "rms_displacement_by_axis_at_298_K_Å": {"Co": {"a": 0.078, "b": 0.078, "c": 0.078}, "Ga": {"a": 0.068, "b": 0.07, "c": 0.07}, "Ge": {"a": 0.072, "b": 0.067, "c": 0.065}}}, "structure": {"cell": {"a": 4.045, "b": 12.151, "c": 2.857}, "sites": [["Co", "2a", 0, 0, 0], ["Co", "4i", 0, 0.3396, 0], ["Ga", "4j", 0, 0.1706, 0.5], ["Ge", "2c", 0.5, 0, 0.5]], "relaxed_in": "r²SCAN", "starting_structure": "a calculated one from the Alexandria database"}, "ground_state": {"method": "r²SCAN", "program": "dft", "energy_above_hull_meV_per_atom": 56, "magnetic_order": "ferromagnetic"}, "notes_on_the_results": {"notes": ["The zone's boundary is listed only where a wave doubles the cell. The softest mode there has 49% of its kinetic energy on Co, 33% on Ge and 18% on Ga, and moves the atoms mostly along a.", "The spectrum has no gap wider than 6 cm⁻¹.", "The forces are those of its calculated ferromagnetic order at 0 K."]}, "run_times": {"this_property": ["r²SCAN single point (6 atoms, 1,152 k-points, spin-polarised): 50 s on 4 vCPUs (Intel Xeon).", "r²SCAN single point, 104 runs (spin-polarised): from 18 s (6 atoms, 1,152 k-points) to 5.5 min (24 atoms, 288 k-points) on 16 vCPUs, summing to 3.7 h.", "phonopy, phonon spectrum and thermal properties from given force constants (6 atoms): 2 s on 4 vCPUs (Intel Xeon).", "phonopy, phonon density of states from given force constants (6 atoms): 2 s on 4 vCPUs (Intel Xeon).", "phonopy, phonon dispersion from given force constants (6 atoms): 1 s on 4 vCPUs (Intel Xeon).", "Together these used 60 vCPU-hours."]}}